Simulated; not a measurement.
{"formula": "Ag2Zn3F8", "space_group": "C2/m", "property": "doping limits", "method": {"name": "r²SCAN supercells of the charged native defects, at one k-point, corrected for their size, and set against HSE06's band edges", "program": "VASP 6.6.1, with our DFT code for the band edges and the permittivity, and pydefect 0.10.1 for the correction", "known_error": "Where two crystals' limits differed by 0.75 eV or more, the one with the lower value had reached the higher measured carrier density in 26 of 26 p-type pairs, mostly against three oxides, and 36 of 47 n-type ones, and in wide gaps the limits can be too hopeful by 0.7 eV or more."}, "notes": ["The limits are from vacancies of Ag, Zn and F; interstitial Ag, Zn and F; the antisites F on Ag, F on Zn, Ag on F, Zn on F, Zn on Ag and Ag on Zn. Net charges are in brackets, with any spin. With its electrons paired, each is taken at its usual charges, or, if it has none, at growing charges of both signs, up to one that is too great for it, and beyond 4 only as far as its ions' full charges lead. Unpaired electrons are tried where one of those states has a level for them. A listed state needn't be the defect's stable one anywhere in the gap, and at a high charge may include carriers that the host traps beside it. The supercell has 78 atoms, and its images lie 10.6 Å apart. There, at one mean-value k-point, away from Γ, VASP relaxed 103 defect structures with PBEsol, and then, with r²SCAN, each defect's best at each charge that it held. A relaxation stops, often at its first step in the second functional, once it is predicted to gain under 4 meV more in the first or 8 meV in the second, and that gain is counted. One that runs out of steps may have up to 50 meV left. The size correction (after Kumagai and Oba) uses a static permittivity of 6.9 to 8.3 by axis.", "A limit is the Fermi level at which the first of these native defects costs nothing, and says nothing of whether a dopant dissolves or is shallow. The growth may be as rich in F as the element is at 0 K, and isn't limited by the hot gas.", "The remaining notes are on the crystal's structure and ground state.", "r²SCAN puts Cu's and Ag's filled d levels too high, so such a compound's gap is typically 1 to 2 eV too narrow, and can close."], "structure": {"cell": {"a": 10.942, "b": 6.244, "c": 5.277, "beta": 92.03}, "sites": [["Ag", "4i", 0.2786, 0, 0.9839], ["Zn", "2a", 0, 0, 0], ["Zn", "4h", 0, 0.2585, 0.5], ["F", "4i", 0.0974, 0, 0.6749], ["F", "4i", 0.3969, 0, 0.3633], ["F", "8j", 0.0988, 0.223, 0.1886]], "relaxed_in": "r²SCAN", "starting_structure": "a calculated one from the Alexandria database"}, "values": {"host_band_gap_eV": 3.6, "p_type_limit_above_valence_band_eV": null, "n_type_limit_below_conduction_band_eV": null, "growth_for_these_limits": "the best for each doping"}, "ground_state": {"method": "r²SCAN", "program": "our DFT code", "energy_above_hull_meV_per_atom": 57, "magnetic_order": "none"}, "notes_on_the_results": {"notes": ["Aligned by the mean electrostatic potential, HSE06's valence-band top lies 1.08 eV below r²SCAN's, and its conduction-band bottom 0.55 eV above r²SCAN's, whose gap is 1.97 eV with the supercell's settings. HSE06 can make a gap this wide too narrow, and both limits too hopeful. In our tests the limits were up to 0.7 eV too hopeful in main-group oxides and nitrides, and the gaps fell shortest in salts, while those of titanates and a tantalate were about right. The chemical potentials are bounded by the crystal's competing phases, calculated in our DFT code with r²SCAN at 0 K. Any lower form of its own formula is ignored. These energies put the crystal 57 meV per atom above its competing phases of other formulas, so it is taken as level with them, which narrows the chemical potentials' range or fixes them. No growth is in equilibrium with so unstable a crystal. Its own atoms' chemical potentials are on average 0.06 eV higher than those that are used, and one element's may be many times that, which could shift a limit either way.", "p-type limit: not settled, since a calculation gave no energy for interstitial F (+), which might pin first. The structures that did settle put it at 0.78 eV or more, counted from the valence-band top into the gap. With the Fermi level at that value, interstitial Ag (+) costs nothing. This is with chemical potentials, counted from the elements at 0 K, of −0.75 eV for Ag, −4.54 eV for Zn and −1.62 eV for F, in equilibrium with solid ZnF₂ from the Materials Project, solid AgZnF₃ (structure by analogy) and solid AgF₂ from the Materials Project. The limit depends on how stable solid AgZnF₃ really is, for which only a predicted structure was used.", "In that growth, with the Fermi level at the valence-band top, the formation energies, in the order in which the donors would pin it, are −0.78 eV for interstitial Ag (+), −0.42 eV for interstitial Zn (2+), −0.35 eV for Ag on F (2+), −0.03 eV for Zn on Ag (+), 0.08 eV for the F vacancy (+), 0.78 eV for Zn on F (3+), 2.34 eV for Zn on F (2+, spin 1/2), 1.55 eV for Ag on F (+, spin 1/2) and 3.56 eV for Zn on F (+). Interstitial Ag (+) has 6 F at 2.42 to 2.49 Å.", "n-type limit: not settled, since a calculation gave no energy for Ag on Zn (−), which might pin first. The structures that did settle put it at 1.21 eV or more, counted from the conduction-band bottom into the gap. With the Fermi level at that value, the Ag vacancy (−) costs nothing. This is with chemical potentials, counted from the elements at 0 K, of −0.17 eV for Ag, −3.38 eV for Zn and −2.19 eV for F, in equilibrium with solid ZnF₂ from the Materials Project, solid AgZnF₃ (structure by analogy) and solid Ag₂F from the Materials Project. The limit depends on how stable solid AgZnF₃ really is, for which only a predicted structure was used.", "In that growth, with the Fermi level at the conduction-band bottom, the formation energies, in the order in which the acceptors would pin it, are −1.21 eV for the Ag vacancy (−), −1.98 eV for the Zn vacancy (2−), −0.73 eV for interstitial F (−), −2.16 eV for F on Zn (3−), −1.07 eV for F on Ag (2−), −0.33 eV for the Zn vacancy (−, spin 1/2), 0.15 eV for F on Zn (2−, spin 1/2), 0.27 eV for F on Ag (−, spin 1/2), 0.96 eV for the F vacancy (−) and 3.26 eV for F on Zn (−). For Ag on F (2−), Ag on F (4−), Zn on F (−) and Zn on F (3−) there is only a rough estimate from PBEsol, by which each would pin the Fermi level later. Around the Ag vacancy (−), its 6 nearest F (at first 2.35 to 2.67 Å away) move about 0.05 Å outwards.", "F on Ag (2+), F on Ag (+), F on Zn (+), Ag on F (4+) and Ag on F (3+) are left out, since each doesn't hold that charge here, and takes electrons from the valence band or from distant atoms. F on Ag (4−) and F on Ag (3−) are left out, since each doesn't hold that charge here, and gives electrons to the conduction band or to distant atoms. Whether a defect holds a charge was tested only in PBEsol or r²SCAN, so a state that is left out might be held with the Fermi level between r²SCAN's band edge and HSE06's. One of the runs for each of F on Zn (+) and F on Zn (−) gave no usable energy, so a cheaper form may have been missed. A hole or an electron in a wide orbital that is made of a band's own states is taken to move with that band's edge from r²SCAN to HSE06. The formation energies above include that change, which is 2.17 eV for F on Zn (−) and 1.08 eV for F on Zn (2−, spin 1/2)."]}, "run_times": {"this_property": ["Our DFT code, r²SCAN single point (13 atoms, 50 k-points): 7 s on 4 vCPUs (Intel Xeon).", "Our DFT code, HSE06 single point (13 atoms, 50 k-points): 31 s on 16 vCPUs (AMD EPYC).", "Our DFT code, r²SCAN single point with band energies (13 atoms, 135 k-points, bands at 4 k-points): 11 s on 4 vCPUs (Intel Xeon).", "Our DFT code, r²SCAN DFPT Γ-point phonons, permittivity and Born charges with their ground state (13 atoms, 90 k-points, further k-points of its own for the field's response): 63 s on 16 vCPUs (Intel Xeon).", "pydefect, finite-size charge corrections, 116 runs: 2 to 5 s each on 4 vCPUs, summing to 4.7 min.", "Our DFT code, r²SCAN DFPT permittivity and Born charges with their ground state (13 atoms, 90 k-points, further k-points of its own for the field's response): 21 s on 16 vCPUs (AMD EPYC).", "Our DFT code, RPA@r²SCAN dielectric matrix at one q-point with its ground state (13 atoms, 4 k-points, 752 empty bands, 150 eV screening cutoff): 8 s on 16 vCPUs (AMD EPYC).", "Our DFT code, DD-RSH-CAM single point (13 atoms, 50 k-points): 47 s on 16 vCPUs (Intel Xeon 6975P-C).", "Its runs, timed or not, include those on the perfect crystal, and any on an element, but not those behind its hull of competing phases."]}}